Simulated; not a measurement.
{"formula": "Li2EuGeO2S2", "space_group": "C2", "property": "orbital make-up of the electronic states", "method": {"name": "r²SCAN, with Löwdin's projections of the states", "program": "our DFT code", "known_error": "In our tests on 61 crystals, our DFT code and VASP agreed within 0.05 eV on a centre and 1 point on a share nine times in ten, but another choice of orbitals often changes a share by 10 to 60% of itself, and typically moves a centre by 0.1 eV, or by 0.3 for an early metal's d and 0.7 for a metal's p."}, "notes": ["Our DFT code projects the states on free atoms' orbitals, made orthogonal by Löwdin's method, and our own script averages over energy, so counts and shares are approximate.", "A shell's centre is the mean energy of the middle 80% of its filled states, over all its element's atoms, and its marks are the means around their 10% and 90% points. Its count includes its share of the bonds, so a formally empty shell has one too.", "What a shell has below the lowest energy that is counted, as in the 2s bands of N, O and F, is left out, so its count can be short.", "Energies are from the valence-band top, and states are counted down to −12 eV, or −17 for Ge 4s. A shell may have gaps between its marks, so its centre is a mean and needn't be a level. Weight in a distant band can pull a mark far out, and the centre too.", "The shares of the highest filled and the lowest empty state are means over any states that are degenerate with them. Those within 0.3 eV can differ, since a flatter band nearby can outweigh that state.", "The rest of the states lies in shells that aren't named, such as most elements' outer s, or in no orbital, as between the atoms. Most metals' empty p shells aren't projected on, so their neighbours' counts and shares take in part of that weight.", "The d shell of Eu is wide enough to take in part of the neighbours' states, so its weight in the filled states can be too high.", "These states are calculated without spin–orbit coupling, which would split Eu 4f.", "The remaining notes are on the crystal's structure and ground state.", "r²SCAN can make the volume of a compound of divalent Eu 5% too small.", "r²SCAN puts europium's filled 4f states too high, so the real gap may be much wider than r²SCAN's.", "r²SCAN can choose the wrong magnetic order, or give one to a crystal that really has none."], "caution": "The crystal's structure or ground state is in some doubt; see the notes after the results.", "values": {"filled_shells": {"Eu 5d": {"electrons_per_atom": 0.9, "centre_eV": -5.15, "lower_mark_eV": -7.5, "upper_mark_eV": -3.4}, "Eu 4f": {"electrons_per_atom": 7.0, "centre_eV": -0.08, "lower_mark_eV": -0.1, "upper_mark_eV": 0.0}, "Ge 4s": {"electrons_per_atom": 0.8, "centre_eV": -10.74, "lower_mark_eV": -15.2, "upper_mark_eV": -8.5}, "Ge 4p": {"electrons_per_atom": 1.2, "centre_eV": -6.73, "lower_mark_eV": -7.2, "upper_mark_eV": -5.1}, "O 2p": {"electrons_per_atom": 5.1, "centre_eV": -5.63, "lower_mark_eV": -7.8, "upper_mark_eV": -4.3}, "S 3p": {"electrons_per_atom": 4.7, "centre_eV": -4.47, "lower_mark_eV": -7.0, "upper_mark_eV": -3.3}}, "shares_within_0.3_eV_of_the_valence_band_top_percent": {"Eu 4f": 98}, "shares_within_0.3_eV_of_the_conduction_band_bottom_percent": {"Eu 5d": 30, "Ge 4s": 18, "S 3p": 13, "Ge 4p": 10, "O 2p": 6, "Eu 4f": 3, "the rest": 21}, "shares_of_the_highest_filled_state_percent": {"Eu 4f": 96, "Eu 5d": 1, "O 2p": 1, "S 3p": 1}, "shares_of_the_lowest_empty_state_percent": {"Eu 5d": 39, "Ge 4p": 16, "Ge 4s": 14, "S 3p": 13, "Eu 4f": 3, "O 2p": 3, "the rest": 11}, "other_spins_edge_below_the_valence_band_top_eV": 2.97, "other_spins_edge_above_the_conduction_band_bottom_eV": 0.21, "top_and_bottom_have_opposite_spins": false}, "structure": {"cell": {"a": 9.419, "b": 5.593, "c": 5.833, "beta": 120.25}, "sites": [["Li", "4c", 0.2432, 0, 0.6618], ["Eu", "2a", 0, 0.9265, 0], ["Ge", "2b", 0, 0.5515, 0.5], ["O", "4c", 0.1323, 0.7283, 0.4365], ["S", "4c", 0.1426, 0.3195, 0.8501]], "relaxed_in": "r²SCAN", "starting_structure": "a calculated one from the Open Quantum Materials Database"}, "ground_state": {"method": "r²SCAN", "program": "our DFT code", "energy_above_hull_meV_per_atom": 78, "magnetic_order": "ferromagnetic", "kind_of_order_is_decided_in_this_method": false}, "notes_on_the_results": {"notes": ["The remaining notes are on the crystal's structure and ground state.", "The magnetic order is undecided, since the lowest states are too close to rank with confidence.", "The gap depends on the order: in r²SCAN and on the same k-points, another state, with opposed spins and no net moment, has a gap that is 0.10 eV wider."]}, "run_times": {"this_property": ["Our DFT code, r²SCAN single point with density of states (8 atoms, 294 k-points, 1,584-point k-mesh for the density of states, spin-polarised): 1.9 min on 16 vCPUs (Intel Xeon)."]}}